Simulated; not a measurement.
{"formula": "NaTlPb2Br6", "space_group": "R3", "property": "refractive index and optical absorption", "method": {"name": "r²SCAN with spin–orbit coupling, by independent particles, with the shift that would give HSE06's gap without the coupling, and without excitons, local fields or phonons", "program": "dft", "known_error": "In our tests it missed 15 measured gaps of compounds of Tl, Pb or Bi by 0.4 eV on average, mostly too low, and eight refractive indices were 4% too high."}, "notes": ["Each transition is smeared by 0.1 eV, which limits how well an onset is placed.", "If this is a halide perovskite, its gap with the coupling is far too narrow: in our tests by 0.5 eV with germanium, and in static cubic cells by 1.1 to 2.1 with tin and 1.5 with lead.", "The remaining notes are on the crystal's structure and ground state.", "Without spin–orbit coupling, the gap in r²SCAN+rVV10 of a halide of Tl or Pb is typically about 10% too narrow.", "With spin–orbit coupling a gap in r²SCAN+rVV10 is usually too narrow, so it needn't be nearer the real one than the gap without."], "values": {"refractive_index_at_long_wavelengths": 2.15, "electronic_permittivity": 4.64, "refractive_index_at_589_nm": 2.34, "refractive_index_at_589_nm_by_polarisation": {"across c": 2.35, "along c": 2.32}, "birefringence_at_long_wavelengths": 0.022, "birefringence_at_589_nm": 0.027, "abbe_number": null, "onset_of_direct_absorption_at_1_per_μm_eV": 2.4, "onset_above_band_gap_eV": 0.04, "onset_of_direct_absorption_at_10_per_μm_eV": 3.13, "direct_absorption_at_589_nm_per_μm": 0, "efficiency_of_an_ideal_solar_cell_0.5_μm_thick_by_direct_absorption_percent": 13.5}, "structure": {"cell": {"a": 7.75, "c": 20.39}, "sites": [["Na", "3a", 0, 0, 0], ["Tl", "3a", 0, 0, 0.4855], ["Pb", "3a", 0, 0, 0.1989], ["Pb", "3a", 0, 0, 0.6894], ["Br", "9b", 0.0157, 0.3535, 0.2672], ["Br", "9b", 0.0695, 0.7122, 0.7659]], "relaxed_in": "r²SCAN+rVV10", "starting_structure": "a calculated one from the Alexandria database"}, "ground_state": {"method": "r²SCAN+rVV10", "program": "dft", "energy_above_hull_meV_per_atom": 63, "magnetic_order": "none"}, "notes_on_the_results": {"notes": ["Every transition is moved up by 0.33 eV, which without the coupling would make the least direct gap 3.46 eV, as in HSE06. The coupling narrows r²SCAN's least direct gap by 1.08 eV, to 2.04 eV, which the shift makes 2.37 eV. It narrows r²SCAN's band gap by 1.04 eV, and the same change turns the 3.40 eV in HSE06 into 2.36 eV.", "The polarisations' onsets lie close together: their spread, from where one reaches 1 per μm to where all do, is 0.04 eV.", "Up to 9 eV, the mean ε₂, smoothed by 0.1 eV, has a peak of 5.7 at 4.5 eV.", "The mean index rises by 0.1916 from 656 to 486 nm, for an Abbe number of 7.0, which doesn't count, since the crystal absorbs at or near those wavelengths.", "Sunlight (AM1.5G) offers 8.1 mA/cm² above the band gap of 2.36 eV, of which a film 500 nm thick on a mirror, with no reflection at its front, absorbs 7.1. With only the radiative loss of a perfect absorber with that gap, a film's efficiency would be 13.5%.", "Without the coupling, by the same functional and shift, absorption would reach 1 per μm at 3.46 eV, which is 0.06 eV above its band gap of 3.40 eV; the index at 589 nm would be 2.20; the Abbe number would be 12.7; a film's efficiency would be 1.4%."]}, "run_times": {"this_property": ["r²SCAN single point, 2 runs (10 atoms): 9 s (3×3×3 k-mesh) and 24 s (5×5×5 k-mesh) on 4 vCPUs (Intel Xeon).", "r²SCAN single point with band energies, 5 runs (10 atoms, 3×3×3 k-mesh): from 15 s (bands at 11 k-points) to 33 s (bands at 53 k-points) on 4 vCPUs (Intel Xeon), summing to 2.1 min.", "HSE06 single point with band energies (10 atoms, 16 k-points, bands at 5 k-points): 28 s on 16 vCPUs (Intel Xeon).", "r²SCAN+SOC single point with band energies (10 atoms, 3×3×3 k-mesh, with a search for the band edges over many further k-points): 13 s on 16 vCPUs (Intel Xeon).", "r²SCAN+SOC single point with independent-particle optics (10 atoms, 4×4×4 k-mesh, 12×12×12 k-mesh for the optics, 214 bands): 16 min on 16 vCPUs (Intel Xeon).", "r²SCAN single point with independent-particle optics (10 atoms, 4×4×4 k-mesh, 12×12×12 k-mesh for the optics, 107 bands): 75 s on 16 vCPUs (AMD EPYC).", "r²SCAN single point with independent-particle optics (10 atoms, 4×4×4 k-mesh, 107 bands, k·p interpolation between the k-points): 64 s on 4 vCPUs (Intel Xeon).", "Together these used 5.0 vCPU-hours."]}}